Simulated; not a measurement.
{"property": "XPS core-level shifts at a defect", "host": "hafnon, HfSiO₄", "formula": "HfSiO4", "space_group": "I4_1/amd", "defect": "Ti on a site of Hf next to an interstitial H", "symbol": "Ti_Hf–H_i(+1)", "charge": 1, "series": ["Core-level shifts of Ti in hafnon, HfSiO₄", "Core-level shifts of the host's atoms around a guest on a site of Hf next to an interstitial H in hafnon, HfSiO₄"], "method": "Every value is calculated by DFT, and not measured, in the plane-wave PAW program VASP 6.6.1. The cell has 180 sites, on a lattice from r²SCAN in our DFT code, with one mean-value k-point, a cutoff of 410 eV and the PAW files H, Hf_sv_GW, O, Si_GW and Ti_sv. The start is the lowest state of this charge in an earlier search of many sites, shapes and spins, in r²SCAN and HSE06. Its relaxation is in the meta-GGA r²SCAN, as a closed shell. That state's bonds, charges and core levels are used to choose at most three atoms, within 5.5 Å of the defect. On that structure, r²SCAN, the screened hybrid HSE06 and the GGA PBEsol give each one's binding energy as the difference of two total energies (ΔSCF), without and with a whole core hole. Its electron leaves the cell, the valence electrons relax, and the atoms and the other core electrons are held. The hole has no spin, and there is no spin–orbit coupling. Such an energy holds a constant of the PAW file, so only its shift is given, from a reference in the same supercell. Our own code aligns each cell with the perfect one by its far atoms' core levels, and takes out the potential of a charged defect's images, as Kumagai and Oba's point charges (Phys. Rev. B 89, 195205) in the crystal's calculated static permittivity. Bader charges are from critic2, with the smooth valence density summed in the whole density's basins, so they can differ from all-electron ones. The warm-ups start from neutral atoms' density, which in a charged cell draws a harmless warning from VASP's mixer (BRMIX).", "definitions": "A positive shift is to a higher binding energy. It's that between two peaks of one sample, with one Fermi level, in the limit of few defects. A defect that moves the Fermi level also moves all the peaks together, which isn't counted. A charged defect's own potential is counted, with no screening by free carriers or by a nearby defect of the other sign. The initial-state part is from the Kohn–Sham core level in the ground state, and the screening part is the rest, which is negative where the electrons screen the hole better than at the reference. The final state is the one that an SCF with a closed shell reached, and there are no satellites, widths or intensities. Few atoms lie beside a dilute defect, so a shift doesn't show that its peak could be seen. A small v is a vacancy.", "lab_check": "This method missed its lab check, whose mark was a mean miss of 25%. On 36 shifts of a host's atom with one or two known bonds changed, r²SCAN's mean miss was 0.63 eV, or 56% of the measured shifts' mean size (59% in HSE06 and 52% in PBEsol). Of the 34 that were measured at 0.3 eV or more, it gave 33 the right sign and 1 almost no shift, but it gave the smaller shift of Si–H in silicon the wrong sign. All are lines of O, C, Si, Ge or As, so no metal's line was checked, and none was measured at a lone defect in a bulk crystal. They are of the same bond at a surface, at an interface or in a film, where its strain, screening and charge differ. Our shift was too large in 13 of the 14 where our defect was charged (mostly O–H), and too small in 15 of the 22 where it was neutral. On 6 shifts between two forms of a guest, mostly in heavily doped or implanted samples, r²SCAN's mean miss was 2.55 eV (89%), with every sign right. Most of that miss is from two shifts in SiO₂ between forms of opposite charge, which it made about 2.5 times too large.", "known_error": "In our tests in r²SCAN, a cell about twice as large moved 35 shifts at 16 charged defects by a mean 0.02 eV (1.5% of their mean size) and at most 0.08, and 12 shifts at 6 neutral ones by a mean 0.04 eV (6%) and at most 0.15, at a deep defect in silicon. A cutoff of 600 eV with harder PAW files for the light elements moved 20 shifts by a mean 0.01 eV (0.7%). Like atoms' core levels in the perfect cells differ by up to 0.04 eV, and mostly by under 0.01, so a shift of under 0.1 eV means little. Searching 61 defects again, with three times the random moves, found a lower state at 7 of their 183 stable charges (4%).", "notes": ["H has no core level.", "In our tests on a few gas molecules, the frozen core of this PAW file for Si made Si 2p shifts about 10% larger than all-electron ΔSCF's in PySCF with bonds to F or Cl, and about 20% with bonds to O."], "lines": [{"line": "Ti 2p", "atom": "Ti1", "which": "the defect's own Ti", "neighbours_in_r²SCAN": "8 O at 1.91 to 2.33 Å", "Bader_charge_in_r²SCAN_e": 2.37, "against": "the line of Ti_Hf(0) in the same crystal", "shift_eV": {"r²SCAN": 0.35, "HSE06": 0.36, "PBEsol": 0.34}, "agreement_between_methods": "The three methods agree on the sign. They span 0.02 eV, or 6% of their mean size.", "parts_in_r²SCAN_eV": {"initial_state": 0.36, "screening": -0.01}, "alignment_and_images_included_in_r²SCAN_eV": 0.28, "reference_sites_in_r²SCAN": [{"neighbours": "8 O at 2.04 to 2.23 Å", "Bader_charge_e": 2.4}]}, {"line": "O 1s", "atom": "O3", "which": "an O that is bonded to H, and is on or near a site of its own, 1.0 Å from the nearest part of the defect", "neighbours_in_r²SCAN": "1 H at 0.99 Å, 1 Si at 1.71 Å, 1 Ti at 2.30 Å and 1 Hf at 2.46 Å", "Bader_charge_in_r²SCAN_e": -1.46, "against": "the line of O in the perfect crystal", "shift_eV": {"r²SCAN": 2.59, "HSE06": 2.64, "PBEsol": 2.41}, "agreement_between_methods": "The three methods agree on the sign. They span 0.23 eV, or 9% of their mean size.", "parts_in_r²SCAN_eV": {"initial_state": 2.22, "screening": 0.37}, "alignment_and_images_included_in_r²SCAN_eV": 0.25, "reference_sites_in_r²SCAN": [{"neighbours": "1 Si at 1.62 Å and 2 Hf at 2.12 to 2.26 Å", "Bader_charge_e": -1.48}]}, {"line": "Si 2p", "atom": "Si9", "which": "of the Si at and around the defect, the one with the largest initial-state shift, which is on or near a site of its own, 2.2 Å from the nearest part of the defect", "neighbours_in_r²SCAN": "4 O at 1.60 to 1.71 Å", "Bader_charge_in_r²SCAN_e": 3.18, "against": "the line of Si in the perfect crystal", "shift_eV": {"r²SCAN": 0.83, "HSE06": 0.85, "PBEsol": 0.78}, "agreement_between_methods": "The three methods agree on the sign. They span 0.07 eV, or 9% of their mean size.", "parts_in_r²SCAN_eV": {"initial_state": 0.8, "screening": 0.03}, "alignment_and_images_included_in_r²SCAN_eV": 0.24, "reference_sites_in_r²SCAN": [{"neighbours": "4 O at 1.62 Å", "Bader_charge_e": 3.19}]}], "structure_in_r²SCAN": {"shape": "One Ti lies on an 8-fold site of Hf, with 8 O at 1.91 to 2.33 Å and 1 H at 2.47 Å. One H lies between the sites, with 1 O at 0.99 Å. Those two atoms are 2.47 Å apart.", "largest_force_eV_per_Å": 0.03, "triplet_above_the_closed_shell_at_this_structure_and_k_point_eV": 3.61, "nearest_and_most_shifted_atoms": {"columns": "atom, x, y and z (Å from the defect's middle), Bader charge (e), and initial-state shift (eV; Hf 4f, O 1s, Si 2p and Ti 2p) from its own site in the perfect crystal, or for one of the defect's own atoms from its reference", "rows": ["Ti1 -1.024 -0.628 -0.284 +2.37 +0.36", "H2 1.024 0.629 0.284 +0.68 –", "O3 1.198 -0.345 0.245 -1.46 +2.22", "O4 -2.884 -0.595 0.134 -1.39 +0.93", "O5 -0.840 -2.577 -0.697 -1.42 +0.58", "O6 1.242 2.562 0.770 -1.50 +0.49", "O7 -0.837 1.380 -0.694 -1.45 +0.49", "O8 -2.032 -0.606 -2.138 -1.43 +0.53", "Si9 2.545 -0.582 1.268 +3.18 +0.80", "O10 -0.847 -1.774 1.566 -1.44 +0.44", "O11 -0.883 0.619 1.594 -1.45 +0.34", "O12 0.399 -0.598 -2.131 -1.46 +0.26", "O13 2.487 1.473 -1.361 -1.48 +0.35", "O14 2.542 0.631 2.322 -1.48 +0.42", "Si15 2.481 2.699 -0.289 +3.19 +0.32", "Hf16 2.491 -0.588 -1.837 +2.73 +0.37", "O17 3.652 -0.615 0.107 -1.49 +0.54"]}, "references": {"Ti_Hf(0)": "One Ti lies on an 8-fold site of Hf, with 8 O at 2.04 to 2.23 Å."}, "primitive_cell_Å": ["3.2906 3.2906 2.9854", "-3.2906 -3.2906 2.9854", "3.2906 -3.2906 -2.9854"], "supercell_matrix": [[3, 1, 1], [-1, 0, 2], [-2, -3, -2]], "nearest_image_Å": 13.7}, "run_times": ["r²SCAN relaxation in VASP, with core levels and a triplet's single point, 2 runs (180 to 181 atoms): 1,825 to 1,837 s each on 16 vCPUs (AMD EPYC, Intel Xeon).", "r²SCAN relaxation of the perfect cell in VASP, with core levels (180 atoms): 632 s on 16 vCPUs (AMD EPYC).", "r²SCAN single point in VASP, and its Bader charges in critic2, 3 runs (180 to 181 atoms): 389 to 455 s each on 16 vCPUs (AMD EPYC, Intel Xeon).", "r²SCAN single points without a core hole and with each, in VASP, from a semilocal warm-up, 4 runs (180 to 181 atoms): 957 to 3,890 s each on 16 vCPUs (AMD EPYC).", "HSE06 single point without a core hole, in VASP, from a semilocal warm-up, 3 runs (180 to 181 atoms): 2,671 to 2,858 s each on 16 vCPUs (AMD EPYC, Intel Xeon).", "HSE06 single point with a core hole, in VASP, from a semilocal warm-up, 6 runs (180 to 181 atoms): 1,924 to 20,921 s each on 16 vCPUs (AMD EPYC, Intel Xeon).", "PBEsol single points without a core hole and with each, in VASP, from a semilocal warm-up, 4 runs (180 to 181 atoms): 499 to 1,166 s each on 16 vCPUs (AMD EPYC, Intel Xeon).", "PBEsol single point without a core hole, in VASP, from a semilocal warm-up (180 atoms): 259 s on 16 vCPUs (AMD EPYC)."]}